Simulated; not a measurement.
{"series": "Core levels after adsorption of H2O2 on monoclinic HfO₂(001)", "what_changes": "how the surface is ended", "about": "These values are gathered from the members' own records, and the series may have further members that aren't given here. A pair of members is compared in the methods that have both. The methods disagree on it if two put it in opposite orders, each by more than any stated margin, and it's otherwise too close to tell if one is within that margin. Signs are counted likewise. A percentage is null where the mean size is within the margin. Agreement between methods doesn't show that they're right.", "quantities": [{"quantity": "O 1s binding energy from the clean face's vacuum level, in eV", "methods_and_checks": ["Plane-wave PAW DFT in VASP 6.6.1, as the difference of total energies with and without a core hole, corrected on a surface for the hole's periodic images. Each functional takes the same structure, which r²SCAN+rVV10 in our DFT code relaxed, mostly from a learned potential's proposal. Each element's binding energies are tied to one measured line, so the functionals' agreement on their size shows little, and it's their changes between members that test them. The runs have a frozen core, and on our test molecules r²SCAN's 2p shifts of Al, Si, P and S were on average 6 to 7% larger than all-electron PySCF's, by up to 0.6 eV, and some metals' were off by as large a share or more. A small shift whose initial- and final-state parts nearly cancel can be off by a larger one. A member with unlike atoms of an element gives the sort that its note names. Unless the quantity names an element, that atom can be of another element from one member to the next, as the one that binds comes first. Outside metals each face has its own zero, its vacuum level, so a change of binding energy between faces includes that of their potentials, and spectra wouldn't show it as it stands. Members can differ in their site and coverage, and their own records have the known errors."], "members": [{"member": "bare monoclinic HfO₂(001)", "note": "1s of O in H2O2, bonded to H and O, and to Hf of the surface; its own record has a doubt; its sort is unchecked against measurements. Its energy was slow to settle, probably as electrons drifted into a level that the hole pulls down, so every functional's value may include some or all of that transfer.", "HSE06": 541.27, "PBEsol": 541.13}, {"member": "fluorinated monoclinic HfO₂(001), with 7.6 bridging F per nm²", "note": "1s of O in H2O2, bonded to H and O, and to Hf of the surface; its own record has a doubt; its sort is unchecked against measurements. Its energy was slow to settle, probably as electrons drifted into a level that the hole pulls down, so every functional's value may include some or all of that transfer.", "HSE06": 540.48, "PBEsol": 540.28}, {"member": "aminated monoclinic HfO₂(001), with 3.8 bridging NH₂ and 3.8 bridging OH per nm²", "note": "1s of O in H2O2, bonded to H and O, and to Hf of the surface; its own record has a doubt; its sort is unchecked against measurements. Its energy was slow to settle, probably as electrons drifted into a level that the hole pulls down, so every functional's value may include some or all of that transfer.", "r²SCAN": 538.7, "HSE06": 538.92, "PBEsol": 538.69}, {"member": "hydroxylated monoclinic HfO₂(001), with 7.6 bridging OH per nm²", "note": "1s of O in H2O2, bonded to H and O, and to Hf of the surface; its own record has a doubt; its sort is unchecked against measurements. Its energy was slow to settle, probably as electrons drifted into a level that the hole pulls down, so every functional's value may include some or all of that transfer.", "HSE06": 540.1, "PBEsol": 539.91}]}, {"quantity": "shift from free H2O2's O bonded to H and O, in eV", "methods_and_checks": ["Plane-wave PAW DFT in VASP 6.6.1, as the difference of total energies with and without a core hole, corrected on a surface for the hole's periodic images. Each functional takes the same structure, which r²SCAN+rVV10 in our DFT code relaxed, mostly from a learned potential's proposal. Each element's binding energies are tied to one measured line, so the functionals' agreement on their size shows little, and it's their changes between members that test them. The runs have a frozen core, and on our test molecules r²SCAN's 2p shifts of Al, Si, P and S were on average 6 to 7% larger than all-electron PySCF's, by up to 0.6 eV, and some metals' were off by as large a share or more. A small shift whose initial- and final-state parts nearly cancel can be off by a larger one. A member with unlike atoms of an element gives the sort that its note names. Unless the quantity names an element, that atom can be of another element from one member to the next, as the one that binds comes first. Outside metals each face has its own zero, its vacuum level, so a change of binding energy between faces includes that of their potentials, and spectra wouldn't show it as it stands. Members can differ in their site and coverage, and their own records have the known errors."], "members": [{"member": "bare monoclinic HfO₂(001)", "note": "1s of O in H2O2, bonded to H and O, and to Hf of the surface; counted from free H2O2's O bonded to H and O; its own record has a doubt; its sort is unchecked against measurements. Its energy was slow to settle, probably as electrons drifted into a level that the hole pulls down, so every functional's value may include some or all of that transfer.", "HSE06": 0.38, "PBEsol": 0.16}, {"member": "fluorinated monoclinic HfO₂(001), with 7.6 bridging F per nm²", "note": "1s of O in H2O2, bonded to H and O, and to Hf of the surface; counted from free H2O2's O bonded to H and O; its own record has a doubt; its sort is unchecked against measurements. Its energy was slow to settle, probably as electrons drifted into a level that the hole pulls down, so every functional's value may include some or all of that transfer.", "HSE06": -0.41, "PBEsol": -0.69}, {"member": "aminated monoclinic HfO₂(001), with 3.8 bridging NH₂ and 3.8 bridging OH per nm²", "note": "1s of O in H2O2, bonded to H and O, and to Hf of the surface; counted from free H2O2's O bonded to H and O; its own record has a doubt; its sort is unchecked against measurements. Its energy was slow to settle, probably as electrons drifted into a level that the hole pulls down, so every functional's value may include some or all of that transfer.", "r²SCAN": -2.18, "HSE06": -1.98, "PBEsol": -2.28}, {"member": "hydroxylated monoclinic HfO₂(001), with 7.6 bridging OH per nm²", "note": "1s of O in H2O2, bonded to H and O, and to Hf of the surface; counted from free H2O2's O bonded to H and O; its own record has a doubt; its sort is unchecked against measurements. Its energy was slow to settle, probably as electrons drifted into a level that the hole pulls down, so every functional's value may include some or all of that transfer.", "HSE06": -0.79, "PBEsol": -1.06}]}, {"quantity": "shift from the substrate's own line, of a surface atom that the species has changed, in eV", "methods_and_checks": ["Plane-wave PAW DFT in VASP 6.6.1, as the difference of total energies with and without a core hole, corrected on a surface for the hole's periodic images. Each functional takes the same structure, which r²SCAN+rVV10 in our DFT code relaxed, mostly from a learned potential's proposal. Each element's binding energies are tied to one measured line, so the functionals' agreement on their size shows little, and it's their changes between members that test them. The runs have a frozen core, and on our test molecules r²SCAN's 2p shifts of Al, Si, P and S were on average 6 to 7% larger than all-electron PySCF's, by up to 0.6 eV, and some metals' were off by as large a share or more. A small shift whose initial- and final-state parts nearly cancel can be off by a larger one. A member with unlike atoms of an element gives the sort that its note names. Unless the quantity names an element, that atom can be of another element from one member to the next, as the one that binds comes first. Outside metals each face has its own zero, its vacuum level, so a change of binding energy between faces includes that of their potentials, and spectra wouldn't show it as it stands. Members can differ in their site and coverage, and their own records have the known errors."], "members": [{"member": "bare monoclinic HfO₂(001)", "note": "4f7/2 of surface Hf bonded to 4 O, and to O of the species; its sort is unchecked against measurements", "r²SCAN": 0.23, "HSE06": 0.26, "PBEsol": 0.25}, {"member": "fluorinated monoclinic HfO₂(001), with 7.6 bridging F per nm²", "note": "4f7/2 of surface Hf bonded to 4 O and 2 F, and to O of the species; its sort is unchecked against measurements", "r²SCAN": 0.21, "HSE06": 0.23, "PBEsol": 0.2}, {"member": "aminated monoclinic HfO₂(001), with 3.8 bridging NH₂ and 3.8 bridging OH per nm²", "note": "4f7/2 of surface Hf bonded to 5 O and N, and to O of the species; its sort is unchecked against measurements", "r²SCAN": -0.17, "HSE06": -0.16, "PBEsol": -0.16}, {"member": "hydroxylated monoclinic HfO₂(001), with 7.6 bridging OH per nm²", "note": "4f7/2 of surface Hf bonded to 6 O, and to O of the species; its sort is unchecked against measurements", "r²SCAN": 0.0, "HSE06": 0.01, "PBEsol": 0.01}], "agreement": {"margin": 0.1, "all methods": {"on_each_member's_sign": {"agree": 3, "disagree": 0, "too_close_to_tell": 1}, "on_each_pair's_order": {"agree": 5, "disagree": 0, "too_close_to_tell": 1}}, "HSE06 against r²SCAN": {"on_each_member's_sign": {"agree": 3, "disagree": 0, "too_close_to_tell": 1}, "on_each_pair's_order": {"agree": 5, "disagree": 0, "too_close_to_tell": 1}, "mean_difference": 0.0175, "mean_absolute_difference_as_percent_of_the_mean_size": 11.5, "mean_absolute_difference_in_changes_between_members_as_percent_of_their_mean_size": 5.0}, "PBEsol against r²SCAN": {"on_each_member's_sign": {"agree": 3, "disagree": 0, "too_close_to_tell": 1}, "on_each_pair's_order": {"agree": 5, "disagree": 0, "too_close_to_tell": 1}, "mean_difference": 0.0075, "mean_absolute_difference_as_percent_of_the_mean_size": 8.2, "mean_absolute_difference_in_changes_between_members_as_percent_of_their_mean_size": 6.4}}}]}